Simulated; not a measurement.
{"formula": "Sr2AuAl3", "space_group": "Fmmm", "property": "optical response and colour of a metal", "method": {"name": "r²SCAN", "program": "dft", "known_error": "In our tests on 21 metals, its reflectance near 633 nm missed the measured one by 4 percentage points in the median, but by 19 to 28 in copper, TiN and AuAl₂, and in an earlier test by 38 in VN."}, "notes": ["The spectrum is that of independent particles, without local fields or spin–orbit coupling. The free electrons' damping isn't calculated, but taken as 0.1 eV. The transitions between bands are smeared by 0.1 eV, and their lifetimes, which would smooth peaks and dips, are left out.", "A reflectance is a flat surface's at normal incidence, and the colour is that of its mirror reflection in daylight. They and ε are means over polarisations. The film is free-standing and has that mean ε, and the sunlight is AM1.5G. The sphere is far smaller than the wavelength, and a value for a range is a mean over photon energy. The dip is the lowest clear local minimum from 390 to 750 nm, and its place is only rough.", "The lowest plasmon is taken as the first energy at which ε₁ rises through zero with an ε₂ under 2, or under 5 if that zero is sharp. The strongest peak of energy loss can lie far higher."], "structure": {"cell": {"a": 8.872, "b": 9.139, "c": 15.811}, "sites": [["Sr", "8f", 0.25, 0.25, 0.25], ["Sr", "8g", 0.2414, 0, 0], ["Au", "8i", 0, 0, 0.1666], ["Al", "8i", 0, 0, 0.3313], ["Al", "16m", 0, 0.2493, 0.0847]], "relaxed_in": "r²SCAN", "starting_structure": "a calculated one from the Alexandria database"}, "values": {"unscreened_plasma_energy_of_free_electrons_eV": 3.76, "least_unscreened_plasma_energy_over_polarisations_eV": 2.96, "polarisation_of_plasmon_and_onset": "along c", "lowest_plasmon_eV": 2.57, "interband_onset_eV": null, "width_of_clear_window_above_plasmon_eV": 0.0, "reflectance_percent": {"450 nm": 27, "550 nm": 52, "633 nm": 70, "650 nm": 72}, "permittivity_at_633_nm": {"ε1": -8.9, "ε2": 5.8}, "dip_in_reflectance": {"wavelength_nm": 470, "reflectance_percent": 25}, "interband_ε2": {"0.5 eV": 78, "0.75 eV": 47, "1 eV": 33, "1.25 eV": 27, "1.5 eV": 15, "2 eV": 5.2, "3 eV": 9.3, "5 eV": 4.8}, "plasmonic_quality_−ε1/ε2_at_633_nm": 1.5, "colour_CIELAB": {"L*": 78, "a*": 7, "b*": 31, "C*": 32}, "sunlight_absorbed_by_an_opaque_piece_percent": 36, "daylight_through_a_10_nm_film_percent": 60, "width_of_hyperbolic_range_eV": 0.0, "absorption_of_a_small_sphere_in_water_um2_per_um3": {"400 to 700 nm": 33, "700 to 1350 nm": 5.6}, "mean_interband_ε2_from_800_to_2500_nm": 36}, "ground_state": {"method": "r²SCAN", "program": "dft", "energy_above_hull_meV_per_atom": 64, "magnetic_order": "none"}, "notes_on_the_results": {"notes": ["The free electrons' plasma energy is 3.76 eV (3.0 along a, 4.0 along b and 4.2 along c). The plasmon is given for light polarised along c, where the crystal conducts best. With the transitions between bands, the lowest plasmon lies at 2.57 eV, where that polarisation's ε₁ rises through zero and ε₂, with the free electrons' part, is 3.6. With such a loss a zero counts only if its width is under a fifth of its energy, and this one's width is 0.37 eV. By axis, the lowest plasmons are: none under 8 eV (a zero at 0.30 eV is too damped) along a, none under 8 eV (a zero at 2.60 eV is too damped) along b and 2.57 eV along c.", "Up to 8 eV, the mean ε₂ of the transitions between bands has a local peak of 10 at 3.2 eV. For light polarised along c, the ε₂ of the transitions between bands is already over 1 at 0.3 eV, the lowest energy that is looked at, so no onset is given. It is over 1 at the plasmon, so no clear window, in which it would stay under 1, opens there.", "At 633 nm, by axis, ε is −3.8 + 3.4i along a, −12 + 7.6i along b and −11 + 6.5i along c. Depending on the polarisation, it reflects 58% along a, 75% along b and 77% along c, a contrast of 18 points by the unrounded values.", "Between 0.5 and 5 eV, a small sphere of it in water absorbs with its most prominent peak at 2.41 eV, where its cross-section for each volume is 53 μm² per μm³ and ε is −3.1 + 3.5i for the polarisation that absorbs most. By 5 eV that cross-section has risen further, to 93. The sphere's plasmon needs ε₁ near −3.5 and a small ε₂.", "From 3.10 eV to 5.53 eV, ε₁ is negative for one polarisation and positive for another, and that is the widest of several such stretches. But to count as hyperbolic it has to be larger in size than ε₂ in both, and no such range is 0.05 eV wide. Within that stretch it comes nearest at 3.52 eV, where ε is 2.6 + 4.8i along a, −2.8 + 8.7i along b and −5.3 + 7.3i along c."]}, "run_times": {"this_property": ["r²SCAN single point with independent-particle optics (12 atoms, 180 k-points, 158 bands, k·p interpolation between the k-points): 1.8 min on 4 vCPUs (AMD EPYC)."]}}